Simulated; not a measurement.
{"material": "monolayer PdSe₂ on Cu(110)", "family": "contacts to monolayer semiconductors", "design": {"channel": "PdSe2", "contact": "Cu", "face": "(110)"}, "system": "monolayer PdSe₂ on Cu(110)", "channel": "PdSe₂", "contact": "Cu", "contact_structure": "fcc", "contact_face": "(110)", "method": "One unstrained sheet on a slab of the contact, relaxed in r²SCAN+rVV10 by our DFT code, with 0.1 eV of Gaussian smearing, from a structure that the learned potential PET-MAD had chosen and relaxed. The Fermi level and the electrostatic potential are from r²SCAN+rVV10 single points in our DFT code. The work of separation is from r²SCAN+rVV10 single points on the whole and its two parts, in our DFT code. The free sheet's HSE06 band edges, from our DFT code, with corrections for spin–orbit coupling and the k-mesh from r²SCAN+rVV10 in VASP 6.6.1 (our patched build), are placed by the electrostatic potential at the sheet's innermost atoms. The values are the cells' weighted mean. The sheet can shift the work function even of this contact's underside, so that is taken from a single point on each bare slab, with the contact's atoms left in place, in r²SCAN+rVV10 in our DFT code. The change in the vacuum level is counted from that bare underside too, so it includes any change that the sheet makes by moving the contact's top atoms.", "check_against_measurements": {"summary": "Against published spectra of 18 monolayers on clean conductors (such as those of Bruix et al.), hole barriers were 0.20 eV off (root mean square, and 0.64 at worst), and the change from one channel to another 0.13 eV off, while three monolayer transistors' electron barriers (Xing et al. and Liu et al.) were 0.16 to 0.63 eV under the calculated ones. The change from one contact to another is much less sure: in those spectra it was 0.23 eV off, no better than predicting no change (0.20), and in devices, mostly of thicker flakes that were calculated as one sheet, it was 0.34 eV off against 0.42, a gain that rests on one laboratory's series, with only 5 of 14 large calculated changes measured at half their size or more. One more measured contact gave no result, as its relaxation didn't settle. A later comparison, with one spectrum each of MoSSe, WSSe, PtTe₂, phosphorene, arsenene and PbI₂ (such as that of Sakano et al.), was worse: their hole barriers were 0.38 eV off (0.73 for phosphorene), and a change of channel 0.41 eV, against 0.73 for predicting none. Beyond those, only the dichalcogenides of Mo and W, PtSe₂, InSe and GaSe were compared. The other properties, the metallic compounds and most of the other contacts weren't.", "properties": {"electron barrier": {"bar": "missed, with an error of 0.23 eV in a change of contact in spectra, against 0.20 for predicting no change, though it met the bar in devices and, over all the spectra, for a change of channel", "least_change_taken_as_resolved": "0.45 eV"}, "hole barrier": {"bar": "missed, with an error of 0.23 eV in a change of contact in spectra, against 0.20 for predicting no change, though it met the bar in devices and, over all the spectra, for a change of channel", "least_change_taken_as_resolved": "0.45 eV"}}, "failed": {"a barrier's change between two contacts, against spectra": "an error in a change of 0.23 eV, against a bar of 0.40 and 0.20 for predicting no change, though it beat that against devices"}}, "limits": "This is an ideal, clean and static contact to an undoped sheet, unlike a metal that is evaporated straight onto one. The free sheet's edges are moved rigidly, which leaves out the contact's screening of the gap and the mixing of their states. Barriers read from transistors can be far lower. Only pure Fe, Co and Ni have spin, and no charge density wave is looked for, though a contact's free top layer can relax into one. A thin slab's work function and the change in its vacuum level swing with its thickness, and the sheet can settle differently on each slab. Here the two slabs' changes are 0.03 eV apart (0.7% of the work function).", "caution": "Some of these results are doubtful; see the notes after them.", "definitions": "The electron barrier is the sheet's conduction edge less the Fermi level, and the hole barrier the Fermi level less its valence edge. The spacing is between the two facing planes of atoms. The work of separation parts the two without letting either relax.", "free_sheet": {"structure": "pentagonal", "lattice_A": [5.642, 5.847], "ionisation_energy_eV": 5.971, "electron_affinity_eV": 3.726}, "values": {"electron_barrier_eV": 0.854, "hole_barrier_eV": 1.391, "work_function_of_slab_underside_eV": 4.502, "vacuum_level_change_on_adding_sheet_eV": 0.445, "rigid_work_of_separation_J_per_m2": 1.576, "spacing_between_outer_planes_A": 1.94}, "cells": [{"contact_thickness": "7 planes", "contact_strains": [0.009, -0.0278], "area_A2": 131.93, "weight": 0.5, "values": {"electron_barrier_eV": 0.822, "hole_barrier_eV": 1.423, "work_function_of_slab_underside_eV": 4.428, "vacuum_level_change_on_adding_sheet_eV": 0.46, "rigid_work_of_separation_J_per_m2": 1.523, "spacing_between_outer_planes_A": 1.954}, "largest_force_eV_per_A": 0.04, "structure_from_learned_potential": {"cell_A": [[5.642, 5.847, 0.0], [-11.283, 11.693, 0.0], [0.0, 0.0, 25.397]], "symbols": ["Se", "Se", "Pd", "Pd", "Se", "Se", "Se", "Se", "Pd", "Pd", "Se", "Se", "Se", "Se", "Pd", "Pd", "Se", "Se", "Se", "Se", "Pd", "Pd", "Se", "Se", "Cu", "Cu", "Cu", "Cu", "Cu", "Cu", "Cu", "Cu", "Cu", "Cu", "Cu", "Cu", "Cu", "Cu", "Cu", "Cu", "Cu", "Cu", "Cu", "Cu", "Cu", "Cu", "Cu", "Cu", "Cu", "Cu", "Cu", "Cu", "Cu", "Cu", "Cu", "Cu", "Cu", "Cu", "Cu", "Cu", "Cu", "Cu", "Cu", "Cu", "Cu", "Cu", "Cu", "Cu", "Cu", "Cu", "Cu", "Cu", "Cu", "Cu", "Cu", "Cu", "Cu", "Cu", "Cu", "Cu", "Cu", "Cu", "Cu", "Cu", "Cu", "Cu", "Cu", "Cu", "Cu", "Cu", "Cu", "Cu", "Cu", "Cu", "Cu", "Cu", "Cu", "Cu", "Cu", "Cu", "Cu", "Cu", "Cu", "Cu", "Cu", "Cu", "Cu", "Cu", "Cu", "Cu", "Cu", "Cu", "Cu", "Cu", "Cu", "Cu", "Cu", "Cu", "Cu", "Cu", "Cu", "Cu", "Cu", "Cu", "Cu", "Cu", "Cu", "Cu", "Cu"], "positions_A": [[-4.81, 12.731, 17.88], [-3.446, 15.589, 17.985], [-2.696, 13.485, 16.982], [0.255, 16.388, 17.079], [-2.069, 17.08, 16.668], [-0.365, 14.121, 16.412], [-5.022, 18.534, 18.14], [-3.245, 21.475, 18.397], [-2.81, 19.268, 17.488], [0.069, 22.254, 17.063], [-2.048, 23.039, 15.879], [-0.713, 19.989, 16.606], [1.052, 6.919, 17.997], [2.426, 9.829, 18.001], [3.045, 7.741, 16.877], [6.016, 10.571, 17.324], [3.78, 11.353, 16.734], [5.372, 8.393, 16.519], [0.792, 12.831, 18.135], [2.418, 15.791, 18.044], [3.011, 13.546, 17.431], [5.906, 16.485, 17.207], [3.646, 17.077, 16.335], [5.213, 14.223, 16.706], [0.031, -0.007, 14.506], [0.803, 2.321, 14.455], [-2.682, 3.501, 14.556], [1.488, 4.682, 14.594], [-1.937, 5.808, 14.423], [-5.246, 6.988, 14.497], [2.208, 7.058, 14.464], [-1.107, 8.115, 14.457], [-4.558, 9.364, 14.532], [-7.924, 10.558, 14.44], [-0.374, 10.502, 14.518], [-3.763, 11.695, 14.583], [-7.158, 12.92, 14.536], [-3.031, 14.058, 14.462], [-6.315, 15.207, 14.451], [-4.313, 15.796, 13.226], [-9.213, 12.29, 13.246], [-1.324, 1.774, 13.246], [2.824, 2.929, 13.248], [-0.552, 4.088, 13.274], [-3.983, 5.256, 13.253], [3.568, 5.264, 13.255], [0.194, 6.398, 13.246], [-3.205, 7.606, 13.262], [-6.594, 8.781, 13.235], [0.941, 8.771, 13.241], [-2.463, 9.92, 13.276], [-5.811, 11.122, 13.289], [-1.698, 12.274, 13.249], [-5.062, 13.431, 13.252], [-3.009, 14.032, 11.999], [-7.898, 10.524, 11.999], [5.642, 5.847, 11.999], [-7.146, 12.862, 11.999], [0.752, 2.339, 11.999], [-2.633, 3.508, 11.999], [-6.394, 15.201, 11.999], [1.504, 4.677, 11.999], [-1.88, 5.847, 11.999], [-5.266, 7.016, 11.999], [2.257, 7.016, 11.999], [-1.128, 8.185, 11.999], [-4.513, 9.354, 11.999], [-0.376, 10.524, 11.999], [-3.761, 11.693, 11.999], [-1.692, 12.278, 10.711], [-6.582, 8.77, 10.711], [-4.325, 15.786, 10.711], [-5.83, 11.108, 10.711], [-9.214, 12.278, 10.711], [-1.316, 1.754, 10.711], [-5.077, 13.447, 10.711], [-8.462, 14.616, 10.711], [-0.564, 4.093, 10.711], [-3.949, 5.262, 10.711], [3.573, 5.262, 10.711], [0.188, 6.431, 10.711], [-3.197, 7.6, 10.711], [0.94, 8.77, 10.711], [-2.445, 9.939, 10.711], [-0.376, 10.524, 9.47], [-5.266, 7.016, 9.47], [-3.009, 14.032, 9.47], [-4.513, 9.354, 9.47], [-7.898, 10.524, 9.47], [5.642, 5.847, 9.47], [-3.761, 11.693, 9.47], [-7.146, 12.862, 9.47], [0.752, 2.339, 9.47], [-2.633, 3.508, 9.47], [-6.394, 15.201, 9.47], [1.504, 4.677, 9.47], [-1.88, 5.847, 9.47], [2.257, 7.016, 9.47], [-1.128, 8.185, 9.47], [0.94, 8.77, 8.148], [-3.949, 5.262, 8.148], [-1.692, 12.278, 8.148], [-3.197, 7.6, 8.148], [-6.582, 8.77, 8.148], [-4.325, 15.786, 8.148], [-2.445, 9.939, 8.148], [-5.83, 11.108, 8.148], [-9.214, 12.278, 8.148], [-1.316, 1.754, 8.148], [-5.077, 13.447, 8.148], [-8.462, 14.616, 8.148], [-0.564, 4.093, 8.148], [3.573, 5.262, 8.148], [0.188, 6.431, 8.148], [2.257, 7.016, 7.0], [-2.633, 3.508, 7.0], [-0.376, 10.524, 7.0], [-1.88, 5.847, 7.0], [-5.266, 7.016, 7.0], [-3.009, 14.032, 7.0], [-1.128, 8.185, 7.0], [-4.513, 9.354, 7.0], [-7.898, 10.524, 7.0], [0.0, 0.0, 7.0], [-3.761, 11.693, 7.0], [-7.146, 12.862, 7.0], [0.752, 2.339, 7.0], [-6.394, 15.201, 7.0], [1.504, 4.677, 7.0]]}, "structure_after_dft": {"cell_A": [[5.642, 5.847, 0.0], [-11.283, 11.693, 0.0], [0.0, 0.0, 25.397]], "symbols": ["Se", "Se", "Pd", "Pd", "Se", "Se", "Se", "Se", "Pd", "Pd", "Se", "Se", "Se", "Se", "Pd", "Pd", "Se", "Se", "Se", "Se", "Pd", "Pd", "Se", "Se", "Cu", "Cu", "Cu", "Cu", "Cu", "Cu", "Cu", "Cu", "Cu", "Cu", "Cu", "Cu", "Cu", "Cu", "Cu", "Cu", "Cu", "Cu", "Cu", "Cu", "Cu", "Cu", "Cu", "Cu", "Cu", "Cu", "Cu", "Cu", "Cu", "Cu", "Cu", "Cu", "Cu", "Cu", "Cu", "Cu", "Cu", "Cu", "Cu", "Cu", "Cu", "Cu", "Cu", "Cu", "Cu", "Cu", "Cu", "Cu", "Cu", "Cu", "Cu", "Cu", "Cu", "Cu", "Cu", "Cu", "Cu", "Cu", "Cu", "Cu", "Cu", "Cu", "Cu", "Cu", "Cu", "Cu", "Cu", "Cu", "Cu", "Cu", "Cu", "Cu", "Cu", "Cu", "Cu", "Cu", "Cu", "Cu", "Cu", "Cu", "Cu", "Cu", "Cu", "Cu", "Cu", "Cu", "Cu", "Cu", "Cu", "Cu", "Cu", "Cu", "Cu", "Cu", "Cu", "Cu", "Cu", "Cu", "Cu", "Cu", "Cu", "Cu", "Cu", "Cu", "Cu"], "positions_A": [[-4.751, 12.665, 18.054], [-3.457, 15.547, 18.05], [-2.697, 13.479, 17.003], [0.242, 16.38, 17.118], [-2.076, 17.044, 16.668], [-0.378, 14.134, 16.393], [-4.98, 18.51, 18.05], [-3.28, 21.44, 18.315], [-2.777, 19.271, 17.358], [0.107, 22.235, 16.981], [-2.057, 23.049, 15.852], [-0.603, 19.91, 16.552], [1.055, 6.848, 18.073], [2.376, 9.798, 18.052], [2.994, 7.735, 16.892], [5.976, 10.553, 17.256], [3.726, 11.315, 16.717], [5.315, 8.376, 16.468], [0.784, 12.802, 18.106], [2.385, 15.733, 18.102], [3.003, 13.528, 17.373], [5.885, 16.465, 17.187], [3.607, 17.068, 16.291], [5.225, 14.188, 16.685], [0.04, 0.008, 14.516], [0.825, 2.329, 14.463], [-2.668, 3.502, 14.545], [1.476, 4.689, 14.606], [-1.929, 5.808, 14.418], [-5.239, 6.982, 14.505], [2.208, 7.061, 14.463], [-1.121, 8.121, 14.455], [-4.546, 9.359, 14.531], [-7.913, 10.55, 14.444], [-0.384, 10.511, 14.527], [-3.773, 11.699, 14.552], [-7.16, 12.918, 14.54], [-3.026, 14.058, 14.47], [-6.336, 15.225, 14.454], [-4.314, 15.796, 13.232], [-9.213, 12.291, 13.25], [-1.32, 1.774, 13.254], [2.825, 2.936, 13.251], [-0.544, 4.088, 13.271], [-3.987, 5.256, 13.252], [3.565, 5.272, 13.256], [0.195, 6.404, 13.251], [-3.208, 7.602, 13.262], [-6.592, 8.779, 13.242], [0.941, 8.772, 13.254], [-2.464, 9.922, 13.278], [-5.813, 11.12, 13.282], [-1.695, 12.278, 13.259], [-5.064, 13.439, 13.254], [-3.009, 14.032, 12.0], [-7.898, 10.524, 12.0], [5.642, 5.847, 12.0], [-7.146, 12.862, 12.0], [0.752, 2.339, 12.0], [-2.633, 3.508, 12.0], [-6.394, 15.201, 12.0], [1.504, 4.677, 12.0], [-1.88, 5.847, 12.0], [-5.266, 7.016, 12.0], [2.257, 7.016, 12.0], [-1.128, 8.185, 12.0], [-4.513, 9.354, 12.0], [-0.376, 10.524, 12.0], [-3.761, 11.693, 12.0], [-1.692, 12.278, 10.715], [-6.582, 8.77, 10.715], [-4.325, 15.786, 10.715], [-5.83, 11.108, 10.715], [-9.214, 12.278, 10.715], [-1.316, 1.754, 10.715], [-5.077, 13.447, 10.715], [-8.462, 14.616, 10.715], [-0.564, 4.093, 10.715], [-3.949, 5.262, 10.715], [3.573, 5.262, 10.715], [0.188, 6.431, 10.715], [-3.197, 7.6, 10.715], [0.94, 8.77, 10.715], [-2.445, 9.939, 10.715], [-0.376, 10.524, 9.476], [-5.266, 7.016, 9.476], [-3.009, 14.032, 9.476], [-4.513, 9.354, 9.476], [-7.898, 10.524, 9.476], [5.642, 5.847, 9.476], [-3.761, 11.693, 9.476], [-7.146, 12.862, 9.476], [0.752, 2.339, 9.476], [-2.633, 3.508, 9.476], [-6.394, 15.201, 9.476], [1.504, 4.677, 9.476], [-1.88, 5.847, 9.476], [2.257, 7.016, 9.476], [-1.128, 8.185, 9.476], [0.94, 8.77, 8.153], [-3.949, 5.262, 8.153], [-1.692, 12.278, 8.153], [-3.197, 7.6, 8.153], [-6.582, 8.77, 8.153], [-4.325, 15.786, 8.153], [-2.445, 9.939, 8.153], [-5.83, 11.108, 8.153], [-9.214, 12.278, 8.153], [-1.316, 1.754, 8.153], [-5.077, 13.447, 8.153], [-8.462, 14.616, 8.153], [-0.564, 4.093, 8.153], [3.573, 5.262, 8.153], [0.188, 6.431, 8.153], [2.257, 7.016, 7.004], [-2.633, 3.508, 7.004], [-0.376, 10.524, 7.004], [-1.88, 5.847, 7.004], [-5.266, 7.016, 7.004], [-3.009, 14.032, 7.004], [-1.128, 8.185, 7.004], [-4.513, 9.354, 7.004], [-7.898, 10.524, 7.004], [0.0, 0.0, 7.004], [-3.761, 11.693, 7.004], [-7.146, 12.862, 7.004], [0.752, 2.339, 7.004], [-6.394, 15.201, 7.004], [1.504, 4.677, 7.004]]}}, {"contact_thickness": "8 planes", "contact_strains": [0.009, -0.0278], "area_A2": 131.93, "weight": 0.5, "values": {"electron_barrier_eV": 0.886, "hole_barrier_eV": 1.359, "work_function_of_slab_underside_eV": 4.575, "vacuum_level_change_on_adding_sheet_eV": 0.43, "rigid_work_of_separation_J_per_m2": 1.63, "spacing_between_outer_planes_A": 1.925}, "largest_force_eV_per_A": 0.018, "structure_from_learned_potential": {"cell_A": [[5.642, 5.847, 0.0], [-11.283, 11.693, 0.0], [0.0, 0.0, 26.667]], "symbols": ["Se", "Se", "Pd", "Pd", "Se", "Se", "Se", "Se", "Pd", "Pd", "Se", "Se", "Se", "Se", "Pd", "Pd", "Se", "Se", "Se", "Se", "Pd", "Pd", "Se", "Se", "Cu", "Cu", "Cu", "Cu", "Cu", "Cu", "Cu", "Cu", "Cu", "Cu", "Cu", "Cu", "Cu", "Cu", "Cu", "Cu", "Cu", "Cu", "Cu", "Cu", "Cu", "Cu", "Cu", "Cu", "Cu", "Cu", "Cu", "Cu", "Cu", "Cu", "Cu", "Cu", "Cu", "Cu", "Cu", "Cu", "Cu", "Cu", "Cu", "Cu", "Cu", "Cu", "Cu", "Cu", "Cu", "Cu", "Cu", "Cu", "Cu", "Cu", "Cu", "Cu", "Cu", "Cu", "Cu", "Cu", "Cu", "Cu", "Cu", "Cu", "Cu", "Cu", "Cu", "Cu", "Cu", "Cu", "Cu", "Cu", "Cu", "Cu", "Cu", "Cu", "Cu", "Cu", "Cu", "Cu", "Cu", "Cu", "Cu", "Cu", "Cu", "Cu", "Cu", "Cu", "Cu", "Cu", "Cu", "Cu", "Cu", "Cu", "Cu", "Cu", "Cu", "Cu", "Cu", "Cu", "Cu", "Cu", "Cu", "Cu", "Cu", "Cu", "Cu", "Cu", "Cu", "Cu", "Cu", "Cu", "Cu", "Cu", "Cu", "Cu", "Cu", "Cu", "Cu", "Cu", "Cu", "Cu", "Cu", "Cu"], "positions_A": [[-10.232, 18.623, 19.274], [-8.857, 21.532, 19.28], [-8.238, 19.444, 18.153], [-5.268, 22.274, 18.603], [-7.503, 23.056, 18.012], [-5.913, 20.096, 17.796], [-10.488, 24.534, 19.408], [-8.859, 27.497, 19.316], [-8.269, 25.251, 18.705], [-5.374, 28.189, 18.478], [-7.634, 28.783, 17.603], [-6.068, 25.926, 17.979], [-4.807, 12.739, 19.157], [-3.444, 15.598, 19.264], [-2.693, 13.495, 18.261], [0.259, 16.398, 18.35], [-2.067, 17.084, 17.941], [-0.362, 14.13, 17.687], [-5.022, 18.542, 19.414], [-3.244, 21.48, 19.667], [-2.81, 19.272, 18.757], [0.069, 22.262, 18.34], [-2.049, 23.046, 17.156], [-0.71, 19.995, 17.883], [0.03, -0.007, 15.781], [0.803, 2.321, 15.732], [-2.68, 3.503, 15.83], [1.487, 4.683, 15.871], [-1.936, 5.809, 15.699], [-5.245, 6.986, 15.775], [2.207, 7.06, 15.741], [-1.108, 8.116, 15.731], [-4.557, 9.362, 15.805], [-7.925, 10.557, 15.714], [-0.372, 10.501, 15.791], [-3.765, 11.693, 15.857], [-7.158, 12.92, 15.814], [-3.03, 14.057, 15.737], [-6.315, 15.207, 15.724], [-4.313, 15.795, 14.498], [-9.213, 12.29, 14.52], [-1.324, 1.775, 14.517], [2.824, 2.929, 14.521], [-0.551, 4.09, 14.546], [-3.982, 5.257, 14.525], [3.567, 5.264, 14.529], [0.195, 6.399, 14.52], [-3.205, 7.605, 14.535], [-6.594, 8.78, 14.508], [0.942, 8.771, 14.512], [-2.462, 9.92, 14.546], [-5.812, 11.121, 14.56], [-1.698, 12.274, 14.521], [-5.063, 13.43, 14.524], [-3.009, 14.032, 13.27], [-7.898, 10.524, 13.27], [5.642, 5.847, 13.27], [-7.146, 12.862, 13.27], [0.752, 2.339, 13.27], [-2.633, 3.508, 13.27], [-6.394, 15.201, 13.27], [1.504, 4.677, 13.27], [-1.88, 5.847, 13.27], [-5.266, 7.016, 13.27], [2.257, 7.016, 13.27], [-1.128, 8.185, 13.27], [-4.513, 9.354, 13.27], [-0.376, 10.524, 13.27], [-3.761, 11.693, 13.27], [-1.692, 12.278, 11.987], [-6.582, 8.77, 11.987], [-4.325, 15.786, 11.987], [-5.83, 11.108, 11.987], [-9.214, 12.278, 11.987], [-1.316, 1.754, 11.987], [-5.077, 13.447, 11.987], [-8.462, 14.616, 11.987], [-0.564, 4.093, 11.987], [-3.949, 5.262, 11.987], [3.573, 5.262, 11.987], [0.188, 6.431, 11.987], [-3.197, 7.6, 11.987], [0.94, 8.77, 11.987], [-2.445, 9.939, 11.987], [-0.376, 10.524, 10.726], [-5.266, 7.016, 10.726], [-3.009, 14.032, 10.726], [-4.513, 9.354, 10.726], [-7.898, 10.524, 10.726], [5.642, 5.847, 10.726], [-3.761, 11.693, 10.726], [-7.146, 12.862, 10.726], [0.752, 2.339, 10.726], [-2.633, 3.508, 10.726], [-6.394, 15.201, 10.726], [1.504, 4.677, 10.726], [-1.88, 5.847, 10.726], [2.257, 7.016, 10.726], [-1.128, 8.185, 10.726], [0.94, 8.77, 9.466], [-3.949, 5.262, 9.466], [-1.692, 12.278, 9.466], [-3.197, 7.6, 9.466], [-6.582, 8.77, 9.466], [-4.325, 15.786, 9.466], [-2.445, 9.939, 9.466], [-5.83, 11.108, 9.466], [-9.214, 12.278, 9.466], [-1.316, 1.754, 9.466], [-5.077, 13.447, 9.466], [-8.462, 14.616, 9.466], [-0.564, 4.093, 9.466], [3.573, 5.262, 9.466], [0.188, 6.431, 9.466], [2.257, 7.016, 8.155], [-2.633, 3.508, 8.155], [-0.376, 10.524, 8.155], [-1.88, 5.847, 8.155], [-5.266, 7.016, 8.155], [-3.009, 14.032, 8.155], [-1.128, 8.185, 8.155], [-4.513, 9.354, 8.155], [-7.898, 10.524, 8.155], [0.0, 0.0, 8.155], [-3.761, 11.693, 8.155], [-7.146, 12.862, 8.155], [0.752, 2.339, 8.155], [-6.394, 15.201, 8.155], [1.504, 4.677, 8.155], [3.573, 5.262, 7.0], [-1.316, 1.754, 7.0], [0.94, 8.77, 7.0], [-0.564, 4.093, 7.0], [-3.949, 5.262, 7.0], [-1.692, 12.278, 7.0], [0.188, 6.431, 7.0], [-3.197, 7.6, 7.0], [-6.582, 8.77, 7.0], [-4.325, 15.786, 7.0], [-2.445, 9.939, 7.0], [-5.83, 11.108, 7.0], [-9.214, 12.278, 7.0], [-5.077, 13.447, 7.0], [2.821, 2.923, 7.0]]}, "structure_after_dft": {"cell_A": [[5.642, 5.847, 0.0], [-11.283, 11.693, 0.0], [0.0, 0.0, 26.667]], "symbols": ["Se", "Se", "Pd", "Pd", "Se", "Se", "Se", "Se", "Pd", "Pd", "Se", "Se", "Se", "Se", "Pd", "Pd", "Se", "Se", "Se", "Se", "Pd", "Pd", "Se", "Se", "Cu", "Cu", "Cu", "Cu", "Cu", "Cu", "Cu", "Cu", "Cu", "Cu", "Cu", "Cu", "Cu", "Cu", "Cu", "Cu", "Cu", "Cu", "Cu", "Cu", "Cu", "Cu", "Cu", "Cu", "Cu", "Cu", "Cu", "Cu", "Cu", "Cu", "Cu", "Cu", "Cu", "Cu", "Cu", "Cu", "Cu", "Cu", "Cu", "Cu", "Cu", "Cu", "Cu", "Cu", "Cu", "Cu", "Cu", "Cu", "Cu", "Cu", "Cu", "Cu", "Cu", "Cu", "Cu", "Cu", "Cu", "Cu", "Cu", "Cu", "Cu", "Cu", "Cu", "Cu", "Cu", "Cu", "Cu", "Cu", "Cu", "Cu", "Cu", "Cu", "Cu", "Cu", "Cu", "Cu", "Cu", "Cu", "Cu", "Cu", "Cu", "Cu", "Cu", "Cu", "Cu", "Cu", "Cu", "Cu", "Cu", "Cu", "Cu", "Cu", "Cu", "Cu", "Cu", "Cu", "Cu", "Cu", "Cu", "Cu", "Cu", "Cu", "Cu", "Cu", "Cu", "Cu", "Cu", "Cu", "Cu", "Cu", "Cu", "Cu", "Cu", "Cu", "Cu", "Cu", "Cu", "Cu", "Cu", "Cu"], "positions_A": [[-10.044, 18.449, 19.428], [-8.772, 21.447, 19.29], [-8.162, 19.368, 18.184], [-5.107, 22.174, 18.517], [-7.357, 22.915, 17.947], [-5.828, 20.002, 17.77], [-10.306, 24.469, 19.289], [-8.651, 27.344, 19.345], [-8.092, 25.174, 18.478], [-5.226, 28.134, 18.361], [-7.525, 28.73, 17.549], [-5.841, 25.834, 17.858], [-4.323, 12.467, 19.655], [-3.34, 15.495, 19.237], [-2.535, 13.424, 18.281], [0.492, 16.341, 18.45], [-1.83, 16.995, 17.928], [-0.225, 14.13, 17.657], [-4.743, 18.435, 19.236], [-3.006, 21.401, 19.452], [-2.552, 19.237, 18.478], [0.274, 22.19, 18.113], [-1.981, 23.001, 17.143], [-0.33, 19.826, 17.646], [0.049, 0.019, 15.749], [0.819, 2.34, 15.699], [-2.653, 3.506, 15.832], [1.503, 4.689, 15.856], [-1.936, 5.815, 15.681], [-5.236, 6.967, 15.746], [2.237, 7.057, 15.753], [-1.147, 8.122, 15.718], [-4.535, 9.348, 15.793], [-7.91, 10.539, 15.718], [-0.37, 10.486, 15.763], [-3.758, 11.68, 15.852], [-7.185, 12.916, 15.802], [-3.01, 14.038, 15.762], [-6.381, 15.241, 15.713], [-4.312, 15.786, 14.518], [-9.203, 12.282, 14.518], [-1.323, 1.78, 14.531], [2.823, 2.937, 14.51], [-0.545, 4.095, 14.548], [-3.977, 5.243, 14.523], [3.56, 5.282, 14.521], [0.206, 6.406, 14.535], [-3.208, 7.598, 14.528], [-6.591, 8.771, 14.514], [0.946, 8.76, 14.541], [-2.466, 9.924, 14.547], [-5.807, 11.115, 14.56], [-1.703, 12.274, 14.533], [-5.065, 13.434, 14.557], [-3.009, 14.032, 13.27], [-7.898, 10.524, 13.27], [5.642, 5.847, 13.27], [-7.146, 12.862, 13.27], [0.752, 2.339, 13.27], [-2.633, 3.508, 13.27], [-6.394, 15.201, 13.27], [1.504, 4.677, 13.27], [-1.88, 5.847, 13.27], [-5.266, 7.016, 13.27], [2.257, 7.016, 13.27], [-1.128, 8.185, 13.27], [-4.513, 9.354, 13.27], [-0.376, 10.524, 13.27], [-3.761, 11.693, 13.27], [-1.692, 12.278, 11.997], [-6.582, 8.77, 11.997], [-4.325, 15.786, 11.997], [-5.83, 11.108, 11.997], [-9.214, 12.278, 11.997], [-1.316, 1.754, 11.997], [-5.077, 13.447, 11.997], [-8.462, 14.616, 11.997], [-0.564, 4.093, 11.997], [-3.949, 5.262, 11.997], [3.573, 5.262, 11.997], [0.188, 6.431, 11.997], [-3.197, 7.6, 11.997], [0.94, 8.77, 11.997], [-2.445, 9.939, 11.997], [-0.376, 10.524, 10.736], [-5.266, 7.016, 10.736], [-3.009, 14.032, 10.736], [-4.513, 9.354, 10.736], [-7.898, 10.524, 10.736], [5.642, 5.847, 10.736], [-3.761, 11.693, 10.736], [-7.146, 12.862, 10.736], [0.752, 2.339, 10.736], [-2.633, 3.508, 10.736], [-6.394, 15.201, 10.736], [1.504, 4.677, 10.736], [-1.88, 5.847, 10.736], [2.257, 7.016, 10.736], [-1.128, 8.185, 10.736], [0.94, 8.77, 9.482], [-3.949, 5.262, 9.482], [-1.692, 12.278, 9.482], [-3.197, 7.6, 9.482], [-6.582, 8.77, 9.482], [-4.325, 15.786, 9.482], [-2.445, 9.939, 9.482], [-5.83, 11.108, 9.482], [-9.214, 12.278, 9.482], [-1.316, 1.754, 9.482], [-5.077, 13.447, 9.482], [-8.462, 14.616, 9.482], [-0.564, 4.093, 9.482], [3.573, 5.262, 9.482], [0.188, 6.431, 9.482], [2.257, 7.016, 8.172], [-2.633, 3.508, 8.172], [-0.376, 10.524, 8.172], [-1.88, 5.847, 8.172], [-5.266, 7.016, 8.172], [-3.009, 14.032, 8.172], [-1.128, 8.185, 8.172], [-4.513, 9.354, 8.172], [-7.898, 10.524, 8.172], [0.0, 0.0, 8.172], [-3.761, 11.693, 8.172], [-7.146, 12.862, 8.172], [0.752, 2.339, 8.172], [-6.394, 15.201, 8.172], [1.504, 4.677, 8.172], [3.573, 5.262, 7.021], [-1.316, 1.754, 7.021], [0.94, 8.77, 7.021], [-0.564, 4.093, 7.021], [-3.949, 5.262, 7.021], [-1.692, 12.278, 7.021], [0.188, 6.431, 7.021], [-3.197, 7.6, 7.021], [-6.582, 8.77, 7.021], [-4.325, 15.786, 7.021], [-2.445, 9.939, 7.021], [-5.83, 11.108, 7.021], [-9.214, 12.278, 7.021], [-5.077, 13.447, 7.021], [2.821, 2.923, 7.021]]}}], "notes_on_the_results": {"notes": ["in the first cell, the atoms of the sheet's lowest plane lie from 1.35 to 2.22 Å over the contact's top plane, and the barriers are means over places that differ by up to 0.29 eV", "in the second cell, the atoms of the sheet's lowest plane lie from 1.38 to 2.18 Å over the contact's top plane, and the barriers are means over places that differ by up to 0.27 eV", "a bond in the sheet has changed by over 10%, so the barriers only say where the free sheet's edges would lie"]}, "run_times": ["starting structure from the learned potential PET-MAD, 2 runs (129 to 144 atoms): 103 to 131 s each on 16 vCPUs (AMD EPYC).", "r²SCAN+rVV10 relaxation in our DFT code, 2 runs (129 to 144 atoms): 1,473 to 2,216 s each on 60 vCPUs (AMD EPYC).", "r²SCAN+rVV10 single point in our DFT code, 2 runs (129 to 144 atoms): 241 to 380 s each on 60 vCPUs (AMD EPYC).", "r²SCAN+rVV10 single points on the whole and its two parts in our DFT code, 2 runs (129 to 144 atoms): 658 to 798 s each on 60 vCPUs (AMD EPYC).", "single point in r²SCAN+rVV10, in our DFT code (105 atoms): 214 s on 16 vCPUs (AMD EPYC).", "single point in r²SCAN+rVV10, in our DFT code (120 atoms): 325 s on 32 vCPUs (Intel Xeon)."]}